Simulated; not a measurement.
{"formula": "Rb2CdAsH", "space_group": "P2_1/m", "property": "spin–orbit splittings at the band edges", "method": {"name": "r²SCAN with spin–orbit coupling", "program": "dft", "known_error": "In our tests on 11 semiconductors with no atom heavier than tellurium, r²SCAN's split-off energies were typically 5% under the measured ones (in Carrier and Wei, arXiv:cond-mat/0403409), while its gaps are usually too narrow, and its spin splittings have had only one test against measurement (Sakano et al., arXiv:1205.3005)."}, "notes": ["The bands, and so the gap, were made self-consistent with spin–orbit coupling, with no atom moved.", "The crystal has an inversion, which with time reversal keeps every level twofold, so no band's spins are split.", "Coordinates of k are in the reciprocal axes of the conventional cell.", "The remaining notes are on the crystal's structure and ground state.", "The gap in r²SCAN+rVV10 is typically 20 to 30% too narrow, by our tests."], "structure": {"cell": {"a": 7.371, "b": 4.47, "c": 9.583, "beta": 108.73}, "sites": [["Rb", "2e", 0.1702, 0.25, 0.4003], ["Rb", "2e", 0.2248, 0.25, 0.9536], ["Cd", "2e", 0.543, 0.25, 0.7434], ["As", "2e", 0.6484, 0.25, 0.2935], ["H", "2e", 0.8121, 0.25, 0.8233]], "relaxed_in": "r²SCAN+rVV10", "starting_structure": "a calculated one from the Alexandria database"}, "values": {"r²SCAN_gap_without_the_coupling_eV": 1.75, "r²SCAN_gap_with_the_coupling_eV": 1.75, "valence_top_at": "near k = (0.5, 0.37, 0)", "conduction_bottom_at": "near k = (0.33, 0, −0.29)", "valence_spin_splitting_meV": 0, "valence_spin_splitting_coefficient_α_eV_Å": 0, "conduction_spin_splitting_meV": 0, "conduction_spin_splitting_coefficient_α_eV_Å": 0}, "ground_state": {"method": "r²SCAN+rVV10", "program": "dft", "energy_above_hull_meV_per_atom": 31, "magnetic_order": "none"}, "notes_on_the_results": {"notes": ["Without the coupling, neither edge is a threefold level that lies clear of the other bands, so no split-off energy is given."]}, "run_times": {"this_property": ["r²SCAN single point, 2 runs (10 atoms): 16 s (36 k-points) and 19 s (120 k-points) on 4 vCPUs (Intel Xeon).", "r²SCAN single point with band energies (10 atoms, 36 k-points, bands at 94 k-points): 8 s on 16 vCPUs (Intel Xeon).", "r²SCAN single point with band energies, 2 runs (10 atoms, 36 k-points): 19 s (bands at 44 k-points) and 24 s (bands at 20 k-points) on 4 vCPUs (Intel Xeon).", "r²SCAN+SOC single point with band energies (10 atoms, 36 k-points, with a search for the band edges over many further k-points): 7 s on 16 vCPUs (AMD EPYC).", "Together these used 9.2 vCPU-minutes."]}}